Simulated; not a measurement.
{"formula": "YPd3", "space_group": "Pm-3m", "property": "relaxed structure and ground state", "method": {"name": "PBE0", "program": "dft", "in_general": "The crystal is relaxed with density functional theory in a plane-wave PAW code, using PBE0, a hybrid functional with a quarter of exact exchange, with spin. DFT starts from a learned potential's guess (PET-MAD or PET-OMat) where that lies near the starting structure, and from the starting structure too where the guess goes far. A few collinear magnetic orders are tried wherever a moment survives, and the relaxation keeps the starting symmetry unless such an order lowers it. All this is at 0 K, for perfectly ordered crystals, without zero-point energy, spin–orbit coupling, a Hubbard U or long-range dispersion forces. Here r²SCAN relaxes each crystal first and searches its magnetic orders. PBE0 then relaxes it again on a coarser k-mesh, and its energy is corrected to the usual mesh by the change that r²SCAN shows between the two. In HSE06, where we tested it, that leaves an error of about 2 meV per atom in an insulator, and up to 20 in a metal. Where both functionals give a crystal no moments and a gap of over 0.15 eV, and r²SCAN shows that the coarser mesh displaces its structure, that is corrected in the same way."}, "notes": ["PBE0 began from r²SCAN's result, and ran on a coarser k-mesh. Its energy is corrected to the usual mesh by the change that r²SCAN shows between the two, which in a metal leaves it uncertain by 5 to 20 meV per atom."], "structure": {"cell": {"a": 4.098}, "sites": [["Y", "1a", 0, 0, 0], ["Pd", "3c", 0, 0.5, 0.5]], "relaxed_in": "PBE0", "starting_structure": "a measured one from the Crystallography Open Database", "before_relaxation": {"space_group": "Pm-3m", "cell": {"a": 4.068}, "sites": [["Y", "1a", 0, 0, 0], ["Pd", "3c", 0, 0.5, 0.5]]}}, "values": {"volume_Å3_per_atom": 17.2, "density_g_per_cm3": 9.85, "formation_energy_eV_per_atom": -1.049, "band_gap_eV": 0.0, "magnetic_order": "none"}, "measured": ["Measured at an unlisted temperature: a = 4.068 Å (Loebich and Raub, Journal of the Less-Common Metals 30, 47, 1973; COD 1522384). The relaxed volume is 2.2% larger."], "notes_on_the_results": {"notes": ["Relaxed YPd₃: space group Pm-3m, 4 atoms in the primitive cell, 17.20 Å³ per atom, 9.85 g/cm³", "Neighbours: Y has 12 Pd at 2.90 Å [cuboctahedron]. Pd has 4 Y at 2.90 Å and 8 Pd at 2.90 Å [cuboctahedron].", "Formation energy: −1.049 eV per atom, from hcp Y (space group P6_3/mmc, ferromagnetic in the lowest state that our search found in PBE0, unlike the real metal) and fcc Pd (space group Fm-3m, ferromagnetic in the lowest state that our search found in PBE0, unlike the real metal).", "Magnetism: no moments. No lower state with moments came from a search in r²SCAN, or from a start with high spins in PBE0.", "r²SCAN had relaxed the crystal to 17.17 Å³ per atom.", "Band gap (PBE0): none, so it is a metal."]}, "run_times": {"this_calculation": ["r²SCAN single point, 6 runs (4 atoms): from 3 s (500 k-points) to 6 s (3,456 k-points) on 4 vCPUs (AMD EPYC), summing to 27 s.", "r²SCAN relaxation, 2 runs (4 atoms): 5 s (9×9×9 k-mesh, 2 steps) and 13 s (3,456 k-points, 5 steps) on 4 vCPUs (AMD EPYC).", "PBE0 single point, 3 runs (4 atoms, 500 k-points): from 50 s to 2.7 min (spin-polarised) on 16 vCPUs (Intel Xeon), summing to 5.8 min.", "PBE0 relaxation (4 atoms, 500 k-points, 4 steps): 1.8 min on 16 vCPUs (Intel Xeon).", "Together these used 2.1 vCPU-hours."]}}